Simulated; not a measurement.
{"formula": "HfRh2", "space_group": "Cmmm", "property": "plasma frequency and Fermi velocity", "method": {"name": "r²SCAN", "program": "The DFT code and BoltzTraP2 26.3.1", "known_error": "In our tests on 28 metals, its plasma frequencies missed the measured ones by 13% in the median and were mostly too high, most of all in the magnets Fe and FeSn, at 1.7 and 2.6 times the measured."}, "notes": ["BoltzTraP2 interpolated the bands from 369 irreducible k-points. The sums over the Fermi surface are at 300 K, without spin–orbit coupling. The plasma frequency is Drude's, unscreened. All electrons are taken to have one mean free path λ, which isn't calculated. Correlations that make electrons heavier are left out."], "values": {"plasma_frequency_eV": 4.59, "rms_fermi_velocity_1e5_m_per_s": 4.66, "resistivity_times_mean_free_path_1e-16_ohm_m2": 11.8, "lowest_plasma_frequency_eV": 3.19, "highest_plasma_frequency_eV": 5.43, "resistivity_times_mean_free_path_along_best_axis_1e-16_ohm_m2": 8.72, "resistivity_times_mean_free_path_along_worst_axis_1e-16_ohm_m2": 21.8}, "structure": {"cell": {"a": 3.972, "b": 12.398, "c": 3.828}, "sites": [["Hf", "4i", 0, 0.3497, 0], ["Rh", "2a", 0, 0, 0], ["Rh", "2c", 0.5, 0, 0.5], ["Rh", "4j", 0, 0.1659, 0.5]], "relaxed_in": "r²SCAN", "starting_structure": "a calculated one from the Alexandria database"}, "ground_state": {"method": "r²SCAN", "program": "dft", "energy_above_hull_meV_per_atom": 6, "magnetic_order": "none"}, "notes_on_the_results": {"notes": ["The plasma frequency is 5.43 eV along a, 4.87 along c and 3.19 along b, with a root mean square of 4.59. On their own k-mesh, these sums have 0.58 states per eV and atom at the Fermi level.", "The resistivity times λ is 8.72 × 10⁻¹⁶ Ω m² along a, 10.7 along c and 21.8 along b, with a harmonic mean of 11.8."]}, "run_times": {"this_property": ["r²SCAN single point with band energies, 2 runs (6 atoms, 480 k-points): 22 s (bands at 149 k-points) and 32 s (bands at 320 k-points) on 4 vCPUs (AMD EPYC).", "r²SCAN single point with band energies (6 atoms, 480 k-points, bands at 369 k-points): 10 s on 16 vCPUs (AMD EPYC).", "BoltzTraP2, band interpolation and Boltzmann transport, 2 runs (6 atoms, 7 bands): 6 s (149 irreducible k-points) and 6 s (369 irreducible k-points) on 4 vCPUs (AMD EPYC).", "Together these used 7.1 vCPU-minutes."]}}